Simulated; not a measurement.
{"formula": "ZrTiPdAu", "space_group": "P4mm", "property": "Bader charges", "method": {"name": "r²SCAN, with Bader's analysis of an all-electron density by linearised augmented plane waves (LAPW), on the structure that was relaxed by PAW", "program": "The DFT code, after a first analysis in the DFT code", "known_error": "LAPW is used since a first analysis by PAW showed a very flat density between the atoms. There a small change of the density can create, remove or multiply the electrons outside the atoms, and the DFT code warns that even a small error or strain can change an atom's charge by over 1 e. We give no figure for LAPW's own error, and these values are for one functional, one volume and one k-mesh, and for its default basis. A larger basis can still change or remove a faint maximum."}, "notes": ["A Bader charge is not an oxidation state: in a salt it's usually smaller, and in an alloy it also counts how the atoms share the space.", "Our own script averages the atoms' charges, and gives any maximum of the density on a bond between two like atoms of a non-metal or metalloid to those atoms.", "Electrons between the atoms, as in an electride, count as an atom's unless the density has a maximum there.", "The values leave out spin–orbit coupling."], "caution": "The crystal's structure or ground state is in some doubt; see the notes after the results.", "structure": {"cell": {"a": 3.38, "c": 6.213}, "sites": [["Zr", "1a", 0, 0, 0], ["Ti", "1b", 0.5, 0.5, 0.2975], ["Pd", "1b", 0.5, 0.5, 0.7693], ["Au", "1a", 0, 0, 0.5083]], "relaxed_in": "r²SCAN", "starting_structure": "a calculated one from the Alexandria database"}, "values": {"mean_charges_e": {"Zr": 1.12, "Ti": 0.9, "Pd": -0.92, "Au": -1.09}, "mean_basin_volumes_Å3": {"Zr": 16.2, "Ti": 13.2, "Pd": 19.6, "Au": 22.0}}, "ground_state": {"method": "r²SCAN", "program": "dft", "energy_above_hull_meV_per_atom": 81, "magnetic_order": "antiferromagnetic", "kind_of_order_is_decided_in_this_method": false}, "notes_on_the_results": {"notes": ["LAPW finds under 0.02 electrons per formula unit in maxima of the density that belong to no atom, but a small change of the density could enlarge them.", "A run by PAW on the same build, with a cutoff of 700 eV, has no electrons outside the atoms, and the same charges within 0.01 e.", "The LAPW run was spin-polarised, and its cell of 8 atoms ended with an absolute magnetisation of 1.28 μB, for the first analysis's 1.15.", "The remaining notes are on the crystal's structure and ground state.", "The magnetic order is undecided, since the lowest states are too close to rank with confidence. Only some starts reach its moments, and DFT often gives such a metal moments that the real one lacks, so this one's may not be real."]}, "run_times": {"this_property": ["r²SCAN single point with Bader charges (8 atoms, 1,568 k-points, spin-polarised): 51 s on 16 vCPUs (AMD EPYC).", "r²SCAN all-electron LAPW single point with Bader charges (8 atoms, 1,568 k-points, spin-polarised): 12 min on 16 vCPUs (Intel Xeon).", "r²SCAN single point with Bader charges (8 atoms, 1,568 k-points, spin-polarised, 700 eV cutoff): 2.8 min on 4 vCPUs (Intel Xeon).", "Together these used 3.5 vCPU-hours."]}}